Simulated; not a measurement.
{"formula": "ZrCo4Al", "space_group": "F-43m", "property": "magnetocrystalline anisotropy and orbital moments", "method": {"name": "r²SCAN with spin–orbit coupling, by second variation with a local stand-in for r²SCAN's exchange–correlation kernel in the spins' response", "program": "dft", "known_error": "We haven't tested its orbital moments against measurements."}, "notes": ["Orbital moments are means over a site's atoms, within atomic spheres, in second variation, and positive where parallel to the atom's spin.", "The finest k-mesh has 512 points, with 55 empty bands and a smearing of 0.1 eV.", "The remaining notes are on the crystal's structure and ground state.", "r²SCAN puts the magnetic metals Cr, Fe and Co too low in energy beside many of their compounds, so one that has been made can seem unstable, most of all where that element is among its competing phases.", "r²SCAN can give a metal moments that are too large, or that the real one lacks, and can choose the wrong order."], "structure": {"cell": {"a": 6.787}, "sites": [["Zr", "4a", 0, 0, 0], ["Co", "16e", 0.6252, 0.6252, 0.6252], ["Al", "4c", 0.25, 0.25, 0.25]], "relaxed_in": "r²SCAN", "starting_structure": "a calculated one from the Materials Project"}, "values": {"anisotropy_constant_MJ_per_m3": null, "spin_magnetisation_T": 0.8, "orbital_moments_μB": {"spins along a": {"Zr": -0.013, "Co": 0.073}}}, "ground_state": {"method": "r²SCAN", "program": "dft", "energy_above_hull_meV_per_atom": 79, "magnetic_order": "ferromagnetic"}, "notes_on_the_results": {"notes": ["Spin–orbit coupling is added to the collinear state by second variation. In r²SCAN the spin moments within atomic spheres are Zr −0.34, Co 1.59 μB.", "The crystal and its order are cubic, so to second order in the coupling no direction is favoured. The fourth-order constant that is left isn't calculated. In a metal it is usually some hundredths of a MJ/m³, but can be much more where an atom has a large orbital moment."]}, "run_times": {"this_property": ["r²SCAN single point with force-theorem magnetic anisotropy (6 atoms, 8×8×8 k-mesh, spin-polarised): 61 s on 4 vCPUs (Intel Xeon)."]}}